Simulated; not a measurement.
{"material": "amorphous Ta₅₆Ti₃₇Sc₇ oxide", "nominal_atomic_percent": {"O": 69.18, "Sc": 2.16, "Ta": 17.26, "Ti": 11.4}, "how_its_cells_were_made": "The learned potential PET-MAD-S 1.6 cooled 6 melts of about 103 atoms (starting temperature 4000 to 4500 K) at 87 to 98 K/ps, with its pressure corrected to DFT's, to 45% of their starting temperature, and then to 300 K in a few ps. VASP, in r²SCAN+rVV10 without spin, then relaxed each glass's atoms and volume at 0 K. Springs kept the hot anions from pairing. So fast a quench leaves more disorder than a real glass has, and the composition may really crystallise or unmix.", "cell": "Number 2 of 6. One cell's values scatter about the glass's.", "atoms_in_the_cell": {"O": 69, "Sc": 3, "Ta": 17, "Ti": 11}, "structure": {"method": "A learned potential's quench, last relaxed in r²SCAN+rVV10 by our DFT code.", "cubic_cell_side_angstrom": 10.868, "positions_angstrom": {"O": [[5.47, 1.42, 2.98], [7.31, 9.1, 4.88], [0.82, 0.78, 0.74], [3.15, 1.4, 0.19], [0.7, 3.5, 8.69], [9.64, 5.03, 7.23], [9.79, 4.72, 10.35], [5.72, 7.45, 5.62], [1.13, 7.07, 2.82], [9.12, 10.08, 7.16], [6.98, 6.94, 2.87], [1.32, 3.34, 6.3], [4.26, 7.09, 1.09], [6.89, 7.07, 8.5], [7.27, 3.31, 3.19], [9.0, 2.15, 0.19], [2.27, 8.77, 4.6], [2.82, 5.75, 6.36], [6.0, 0.44, 0.43], [4.47, 3.48, 5.08], [1.8, 9.09, 10.36], [4.07, 1.23, 6.09], [7.53, 4.21, 9.17], [10.65, 10.02, 4.29], [8.87, 5.51, 4.07], [1.36, 9.43, 1.94], [5.26, 4.59, 7.38], [0.51, 7.05, 5.9], [8.47, 0.59, 4.7], [9.97, 7.44, 1.09], [4.8, 10.01, 4.04], [10.15, 4.86, 2.09], [8.72, 7.3, 6.29], [2.03, 0.85, 4.9], [4.12, 9.64, 1.38], [7.79, 5.4, 1.05], [3.88, 10.27, 9.67], [9.46, 7.68, 8.91], [1.2, 4.96, 4.25], [7.0, 7.76, 0.26], [1.65, 6.36, 0.14], [7.16, 9.78, 2.44], [6.87, 2.52, 5.94], [9.47, 10.79, 2.08], [6.46, 3.14, 0.57], [3.59, 7.52, 8.99], [2.67, 0.55, 2.56], [0.96, 8.84, 7.79], [0.19, 1.14, 6.71], [3.02, 4.76, 9.4], [10.57, 0.33, 9.33], [5.36, 5.59, 10.31], [9.09, 7.96, 3.55], [3.65, 6.47, 4.06], [0.74, 2.53, 2.93], [5.65, 1.72, 8.46], [0.94, 5.96, 8.42], [6.27, 10.72, 6.6], [5.34, 4.99, 2.28], [6.63, 9.81, 9.0], [8.67, 1.89, 7.65], [3.27, 2.87, 7.7], [3.58, 3.03, 2.37], [1.4, 3.69, 0.53], [6.77, 5.3, 5.29], [3.92, 9.21, 6.93], [9.57, 3.23, 5.05], [2.1, 0.18, 7.98], [8.8, 9.88, 10.57]], "Sc": [[10.18, 3.1, 7.17], [3.76, 1.81, 4.01], [4.69, 5.5, 5.38]], "Ta": [[2.16, 4.56, 7.68], [7.62, 7.09, 4.83], [10.69, 3.95, 3.62], [9.84, 0.52, 0.29], [2.59, 10.51, 0.6], [5.55, 10.58, 2.16], [8.02, 0.6, 6.51], [10.25, 6.75, 7.4], [5.38, 9.33, 5.66], [1.9, 6.76, 4.55], [2.14, 1.57, 6.7], [2.72, 9.19, 8.45], [5.17, 2.67, 6.86], [3.53, 6.35, 10.41], [7.85, 8.46, 9.67], [8.79, 9.88, 3.59], [1.53, 10.2, 3.75]], "Ti": [[7.77, 3.84, 4.75], [5.54, 0.25, 9.58], [6.29, 5.43, 8.72], [6.02, 6.43, 1.38], [0.63, 4.74, 10.14], [8.94, 6.31, 2.24], [2.11, 2.37, 1.47], [5.66, 3.25, 2.11], [0.84, 7.72, 1.19], [10.84, 10.49, 7.78], [8.14, 3.85, 10.82]]}}, "density": {"method": "The volume that VASP's r²SCAN+rVV10 gave after the learned potential's quench.", "known_error": "It was 4% from the measured density (root mean square) in 45 oxide glasses and dense films.", "g_per_cm3": 6.26}, "thermal_conductivity": {"method": "Calculated by the harmonic theory of Allen and Feldman, in r²SCAN+rVV10 without spin, by our plane-wave PAW DFT code. That relaxed the cell's atoms again at its volume, to 0.003 eV/Å, and found its force constants by perturbation theory, at 500 eV and Γ. They were interpolated to 4×4×4 wavevectors, with the long-ranged forces of the Born charges. A mode's diffusivity sums its couplings to the others by the heat flux, and we gave that sum's delta function a Gaussian's standard deviation of 1.1 meV, which is four spacings of the lower half of the modes. The modes have Bose–Einstein statistics, and the structure is frozen at every temperature. Anharmonicity, the long free paths of sound waves, any electrons' heat and a film's interfaces are left out.", "known_error": "It usually reads low, and it failed its check on films. For about 55 bulk oxide glasses at room temperature, it gave a median 0.8 of the measured value, and 0.65 to 1.1 for eight in ten. About a quarter of those were measured as diffusivities, which we multiplied by our own heat capacities. For 19 oxide and nitride films the median was 0.8 too, but that range was 0.5 to 1.6, and it predicted the changes between one laboratory's films no better than assuming none. In–Zn and In–Ga–Zn oxides read 0.45 to 0.75, and no oxide of Hf or Zr could be checked. Other temperatures are nearly unchecked, and the cold values can be much lower still, as Si₃N₄'s was at 100 K.", "at_300_k_w_per_m_k": 0.781, "along_x_y_and_z_at_300_k_w_per_m_k": [0.821, 0.739, 0.785], "by_temperature_w_per_m_k": {"100 K": 0.384, "150 K": 0.535, "200 K": 0.644, "250 K": 0.723, "300 K": 0.781, "400 K": 0.857, "500 K": 0.901, "600 K": 0.927}}, "dielectric_response": {"method": "Perturbation theory in r²SCAN+rVV10 by our DFT code, on a shifted 2×2×2 mesh, with the ions' part from the harmonic modes at Γ. One soft mode can dominate that part in a cell.", "known_error": "These weren't themselves checked against measurements. In 356 oxide cells both constants were a median 2% above those of a method in VASP, whose static constant erred by about 25% against measured oxides. That one was 1.6 to 1.8 times too high for five of nine films with much La or Zr, and only 0.4 to 0.6 of the four highest measured constants, those of Nb₂O₅, SrTa₂O₆, LaLuO₃ and a bismuth borate.", "electronic_dielectric_constant": 4.62, "static_dielectric_constant": 19.8, "mean_born_charges_e": {"O": -2.5, "Sc": 4.09, "Ta": 6.24, "Ti": 4.95}}, "run_times": ["r²SCAN+rVV10 relaxation, perturbation theory with a field and Allen–Feldman sums in our DFT code (100 atoms): 439 s on 16 vCPUs (AMD EPYC)."]}